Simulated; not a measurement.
{"molecule": "V(O)Me", "what": "The cross section and rate for the ionisation of methyloxovanadium by electrons, with its polarisability, in the gas", "formula": "CH3OV", "ligands": {"Me": "methyl"}, "about": "Each species is calculated as one molecule in vacuum, in its lowest form found. Molecules are chosen to fill series, and some have never been made.", "series": ["The ions of M(O)Me, in the gas", "The ions of V(O)X, in the gas", "The ions of V(O)Meₙ, in the gas"], "method": {"structure": "The lowest form found of the neutral, a triplet, from starts that the learned potential OrbMol-v2 proposed. It was relaxed in ωB97X-D3(BJ), in PySCF.", "cross_section": "The binary-encounter-Bethe (BEB) model of Kim and Rudd (Phys. Rev. A 50, 3954), a formula with no fitted constant, on the binding and kinetic energies of Hartree–Fock orbitals from PySCF 2.15.1. Those are in def2-TZVP. The level with the largest share (43%) of the orbital that ωB97X-D3(BJ)'s ion lacks is moved to ωB97M-V's vertical ionisation energy, as is any that lies above that, and the others keep Hartree–Fock's energies, which are often too deep. The rates depend strongly on those levels, so they're rougher than the peak. It's the total over all the ions that a collision gives, but leaves out excitation followed by autoionisation. Orbitals of like energies are listed together. Atoms beyond Ne have that basis uncontracted, and SBKJC core potentials, after Huo and Kim (Chem. Phys. Lett. 319, 576). Ionisation from those cores is left out.", "on_G₀W₀'s_levels": "The same sum, on ωB97X-D3(BJ)'s orbitals in that basis, with their binding energies from PySCF's G₀W₀ (density-fitted, by analytic continuation), and with no level moved. Each estimates a band of the photoelectron spectrum, without spin–orbit coupling, though beyond about 20 eV a real band often breaks up into satellites. Levels that DFT puts deeper than 40 eV only keep DFT's energies, and are marked so. A level's make-up is Löwdin's, in the free atoms' orbitals. Each spin has levels of its own, which only roughly stand for the ion's multiplets.", "dipole_and_polarisability": "ωB97M-V without its VV10 term, in PySCF, with all electrons in x2c-TZVPPall and diffuse functions. The polarisability is the electronic part alone, from the dipole in small static fields."}, "checks_against_measurements": ["On 1 measured peak cross section of a transition metal's compound, BEB on Hartree–Fock's levels is off by 0.30 Å² (2.0%), but that is too few to judge. BEB on G₀W₀'s levels is off by 9.7%.", "The rates, and the cross sections away from the peak, aren't checked.", "On 23 measured first photoelectron bands of transition metals' compounds (mostly closed shells), G₀W₀ is off by a mean of 0.25 eV (2.6%) and at most 0.7 eV, which passes the limit of 5% that was set beforehand. Their deeper levels aren't checked.", "On 16 measured polarisabilities (of hydrides, halides, three metallocenes and OsO4), ωB97M-V is off by a mean of 0.31 Å³ (3.6%), which passes the limit of 6% that was set beforehand, as do its trends. It had no case like this one, so this counts as unchecked."], "doubts": ["Some of these results are doubtful; see the notes after them."], "vertical_ionisation_energy_eV": {"ωB97M-V": 8.16, "PBE0-D3(BJ)": 8.16, "r²SCAN-D4": 7.99, "B2GP-PLYP-D3(BJ)": 8.32, "CCSD(T)": 7.96}, "Hartree–Fock_orbitals_[binding_eV,kinetic_eV,electrons]": [[9.6, 36.2, 1, "moved to the ionisation energy"], [10.3, 32.9, 1], [11.8, 68.2, 1], [11.8, 85.9, 1], [12.1, 58.3, 1], [12.6, 106.7, 1], [13.0, 106.2, 1], [13.2, 59.1, 2], [13.9, 58.5, 1], [14.1, 25.0, 1], [14.2, 28.9, 1], [14.3, 35.2, 1], [14.3, 42.5, 1], [24.2, 32.9, 2], [30.9, 83.1, 1], [32.8, 86.8, 1], [51.5, 74.0, 2], [55.2, 72.0, 1], [57.3, 72.3, 1], [59.1, 74.7, 2], [85.7, 40.7, 1], [90.4, 40.7, 1], [303.9, 435.9, 2], [558.0, 794.6, 2]], "BEB_cross_section_Å²": {"10 eV": 0.186, "12 eV": 0.495, "15 eV": 1.41, "20 eV": 3.31, "30 eV": 5.76, "50 eV": 7.78, "70 eV": 8.3, "100 eV": 8.23, "200 eV": 6.81, "500 eV": 4.16, "1000 eV": 2.57}, "its_peak": {"eV": 80, "Å²": 8.35}, "BEB_rate_coefficient_for_Maxwellian_electrons_m³_per_s": {"kT = 2 eV": {"value": 3e-16, "with_the_methods'_highest_and_lowest_ionisation_energies": [2.8e-16, 3.3e-16]}, "kT = 3 eV": {"value": 2.1e-15, "with_the_methods'_highest_and_lowest_ionisation_energies": [2e-15, 2.2e-15]}, "kT = 5 eV": {"value": 1.2e-14, "with_the_methods'_highest_and_lowest_ionisation_energies": [1.2e-14, 1.3e-14]}, "kT = 10 eV": {"value": 6e-14, "with_the_methods'_highest_and_lowest_ionisation_energies": [5.9e-14, 6e-14]}}, "on_G₀W₀'s_levels": {"G₀W₀_levels_[binding_eV,kinetic_eV,electrons,make-up]": [[8.1, 85.9, 1, "63% V 3d"], [8.5, 119.1, 1, "94% V 3d"], [9.4, 36.1, 1, "72% C 2p"], [9.6, 57.2, 1, "52% C 2p, 27% V 3d"], [11.9, 64.2, 4, "72% O 2p, 21% V 3d"], [12.0, 78.6, 2, "70% O 2p, 22% V 3d"], [13.4, 26.2, 2, "56% C 2p, 38% H 1s"], [13.4, 29.5, 2, "54% C 2p, 34% H 1s"], [21.2, 33.9, 2, "52% C 2s, 42% H 1s"], [27.0, 86.9, 2, "84% O 2s"], [46.2, 73.5, 2, "100% V 3p", "DFT's"], [49.0, 73.2, 3, "98% V 3p", "DFT's"], [49.7, 72.3, 1, "95% V 3p", "DFT's"], [74.6, 40.3, 1, "97% V 3s", "DFT's"], [76.7, 40.5, 1, "97% V 3s", "DFT's"], [278.2, 435.5, 2, "99% C 1s", "DFT's"], [522.2, 793.8, 2, "100% O 1s", "DFT's"]], "BEB_cross_section_Å²": {"10 eV": 0.215, "12 eV": 0.653, "15 eV": 1.93, "20 eV": 4.01, "30 eV": 6.73, "50 eV": 8.91, "70 eV": 9.48, "100 eV": 9.38, "200 eV": 7.74, "500 eV": 4.72, "1000 eV": 2.91}, "its_peak": {"eV": 79, "Å²": 9.52}, "BEB_rate_coefficient_for_Maxwellian_electrons_m³_per_s": {"kT = 2 eV": 3.8e-16, "kT = 3 eV": 2.6e-15, "kT = 5 eV": 1.5e-14, "kT = 10 eV": 7.1e-14}, "agreement": "Its first level, at 8.13 eV, is within 1% of ωB97M-V's vertical ionisation energy. Its peak is 14% above that on Hartree–Fock's levels, and its rate at kT = 3 eV is 27% above theirs."}, "in_ωB97M-V": {"dipole_moment_D": 4.2, "mean_polarisability_Å³": 8.34}, "atoms_in_ωB97X-D3(BJ)_Å": "V 0.000 0.000 0.000; O -1.216 0.675 -0.732; C 0.152 -2.072 0.320; H 0.178 -2.331 1.386; H -0.718 -2.569 -0.119; H 1.048 -2.507 -0.140", "notes_on_the_results": {"doubts": ["In the reference determinant of CCSD(T), V(O)Me⁺ at the neutral's structure is a mixture of spins (⟨S²⟩ is 0.90, against 0.75 for a pure doublet), which makes CCSD(T) and B2GP-PLYP-D3(BJ) less sure."]}, "run_times": ["ωB97X-D3(BJ) relaxations of a neutral species, with its vibrations, and its single points in four functionals and with spin–orbit coupling, and its ions at that structure, its Hartree–Fock orbitals and its dipole in small fields, in PySCF (6 atoms): 796 s on 4 vCPUs (AMD EPYC).", "ωB97X-D3(BJ) single points of a neutral and its cation, with the neutral's Hartree–Fock orbitals and G0W0 levels, in PySCF (6 atoms): 73 s on 4 vCPUs (Intel Xeon)."]}